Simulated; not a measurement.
{"formula": "SrGa2SiO6", "space_group": "C2/c", "property": "Seebeck coefficient against doping and temperature", "of": {"carriers": "electrons"}, "method": {"name": "Boltzmann equation at a constant relaxation time, on HSE06's bands with spin–orbit coupling, as our own script fitted them to its levels and r²SCAN's", "program": "The DFT code and BoltzTraP2 26.3.1", "known_error": "In our only tests with gaps over 1 eV in r²SCAN, on three oxides and TiCoSb, whose gaps reach 2.2 eV, it fell short of all 14 measured coefficients, typically by a third."}, "notes": ["BoltzTraP2 interpolated the bands from 173 k-points that symmetry leaves distinct, and misses further points near the edges by about 1 meV.", "Each mass is that of one parabolic band with as many electrons and the same conductivity or Seebeck coefficient.", "The values without an axis are for grains of all orientations side by side. In so low a symmetry the axes are the conductivity's principal ones, which are found anew at each doping and temperature.", "While one sign of carrier conducts, the coefficient depends on how the relaxation time changes with energy, and not on its length. The second set of values has scattering in proportion to the density of states, which in doped crystals missed measurements by more, nearly always falling short, and sometimes had the wrong sign.", "The highest power factor is sought among the dopings of 10¹⁷ to 10²¹ per cm³ that give the coefficient the carriers' own sign, and leave the Fermi level within 0.5 eV of the gap.", "Doping only moves the Fermi level in the static crystal's bands, which is crude at 10²¹ per cm³. Phonon drag and polarons are left out, and whether the crystal can be so doped or so heated isn't calculated.", "The remaining notes are on the crystal's structure and ground state.", "The gap in r²SCAN is typically 20 to 30% too narrow, by our tests."], "caution": "Some of these results are doubtful; see the notes after them.", "structure": {"cell": {"a": 10.844, "b": 9.171, "c": 6.293, "beta": 119.79}, "sites": [["Sr", "4e", 0, 0.1854, 0.25], ["Ga", "8f", 0.2015, 0.4411, 0.1553], ["Si", "4e", 0, 0.8126, 0.25], ["O", "8f", 0.0969, 0.2784, 0.9961], ["O", "8f", 0.1022, 0.0854, 0.691], ["O", "8f", 0.1717, 0.4245, 0.4202]], "relaxed_in": "r²SCAN", "starting_structure": "a calculated one from the Alexandria database"}, "values": {"net_doping_per_cm3": [1e+18, 1e+19, 1e+20, 1e+21], "seebeck_coefficient_microvolt_per_K": {"300 K": [-386, -197, -60, null], "600 K": [-476, -281, -112, null], "900 K": [-530, -333, -152, null]}, "seebeck_coefficient_with_scattering_by_density_of_states_microvolt_per_K": {"300 K": [-337, -155, -38, null], "600 K": [-427, -234, -76, null], "900 K": [-479, -284, -109, null]}, "seebeck_coefficient_by_axis_microvolt_per_K": {"best conducting": {"300 K": [-386, -197, -61, null], "600 K": [-477, -282, -113, null], "900 K": [-531, -335, -154, null]}, "second": {"300 K": [-386, -197, -60, null], "600 K": [-476, -281, -111, null], "900 K": [-529, -333, -152, null]}, "third": {"300 K": [-386, -197, -60, null], "600 K": [-476, -281, -111, null], "900 K": [-529, -332, -151, null]}}, "conductivity_over_relaxation_time_1e18_per_ohm_m_s": {"300 K": [0.064, 0.64, 6.1, null], "600 K": [0.062, 0.62, 6.0, null], "900 K": [0.06, 0.6, 5.8, null]}, "conductivity_over_relaxation_time_by_axis_1e18_per_ohm_m_s": {"best conducting": {"300 K": [0.074, 0.74, 7.1, null], "600 K": [0.072, 0.72, 7.0, null], "900 K": [0.07, 0.7, 6.8, null]}, "second": {"300 K": [0.059, 0.59, 5.6, null], "600 K": [0.057, 0.57, 5.5, null], "900 K": [0.056, 0.55, 5.3, null]}, "third": {"300 K": [0.059, 0.59, 5.5, null], "600 K": [0.057, 0.57, 5.4, null], "900 K": [0.055, 0.55, 5.3, null]}}, "fermi_level_above_the_conduction_band_bottom_eV": {"300 K": [-0.05, 0.02, 0.17, null], "600 K": [-0.16, -0.03, 0.16, null], "900 K": [-0.28, -0.1, 0.14, null]}, "conductivity_mass_in_electron_masses": {"300 K": [0.44, 0.44, 0.46, null], "600 K": [0.45, 0.45, 0.47, null], "900 K": [0.47, 0.47, 0.48, null]}, "seebeck_mass_in_electron_masses": {"300 K": [0.43, 0.43, 0.44, null], "600 K": [0.44, 0.44, 0.44, null], "900 K": [0.44, 0.44, 0.45, null]}, "highest_power_factor_over_relaxation_time_1e10_W_per_m_K2_s": {"300 K": 2.7, "600 K": 7.6, "900 K": 14}, "doping_at_that_power_factor_per_cm3": {"300 K": 3e+19, "600 K": 7e+19, "900 K": 1e+20}, "seebeck_coefficient_at_that_power_factor_microvolt_per_K": {"300 K": -129, "600 K": -136, "900 K": -134}, "gap_of_these_bands_eV": 4.83}, "ground_state": {"method": "r²SCAN", "program": "dft", "energy_above_hull_meV_per_atom": 60, "magnetic_order": "none"}, "notes_on_the_results": {"notes": ["The bands are r²SCAN's, corrected by a fit to HSE06's own levels at 38 k-points. Near the edges the fit misses a point that is left out of it by about 3 meV, on average.", "The bands have a gap of 4.83 eV, against a gap of 3.64 eV in r²SCAN with spin–orbit coupling.", "Within 0.3 eV of their bottom, the conduction bands have minima at Γ (one valley).", "A null Seebeck coefficient at one doping is where the Fermi level would lie over 0.5 eV beyond the gap, which wasn't calculated."]}, "run_times": {"this_property": ["r²SCAN+SOC single point with band energies, 6 runs (20 atoms, 36 k-points): from 19 s (bands at 11 k-points) to 49 s (bands at 55 k-points) on 16 vCPUs (Intel Xeon), summing to 3.5 min.", "Gaussian-process model of a hybrid's correction to the bands, 3 runs: 1 to 2 s each on 4 vCPUs (AMD EPYC), summing to 5 s.", "HSE06+SOC single point with band energies, 3 runs (20 atoms, 18 k-points, light settings): from 3.0 min (bands at 12 k-points) to 3.8 min (bands at 9 k-points) on 16 vCPUs (Intel Xeon), summing to 10 min.", "BoltzTraP2, band interpolation and Boltzmann transport (20 atoms, 12 bands, 173 irreducible k-points): 5 s on 4 vCPUs (AMD EPYC).", "BoltzTraP2, band interpolation and search for valleys (20 atoms, 12 bands, 173 irreducible k-points): 2 s on 4 vCPUs (AMD EPYC).", "Together these used 3.6 vCPU-hours."]}}